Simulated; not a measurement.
{"formula": "BiRhSe", "space_group": "P2_13", "property": "point defect", "of": {"defect": "As on Se's site"}, "method": {"name": "r²SCAN supercell at one k-point, searched from several starting structures in PBEsol, corrected for its size, and set against HSE06's band edges", "program": "VASP 6.6.1, with our DFT code for the band edges and the permittivity, and pydefect 0.10.1 for the correction", "known_error": "Twenty-four acceptors' levels were 0.26 eV from measured ones on average, and mostly too deep; formation energies were 0.5 eV off for Schottky and Frenkel pairs, nearly all in halides, and a like calculation of neutral oxygen vacancies was 0.8 eV off."}, "notes": ["This method can miss carriers that trap themselves on low-spin Co in its oxides, so it may miss one on Rh here, and a shallow level may in truth be deep.", "Only the nearest neighbours are listed, so longer bonds may be left out.", "The remaining notes are on the crystal's structure and ground state.", "The ground state's two gaps alone don't show whether spin–orbit coupling has inverted the bands.", "Without spin–orbit coupling, the gap in r²SCAN of a compound of Pb, Bi or Po can be far wider than the real one, as it is in PbTe and Bi₂Te₃.", "With spin–orbit coupling a gap in r²SCAN is usually too narrow, unless the bands are inverted, so it needn't be nearer the real one than the gap without."], "values": {"host_band_gap_eV": 0.7, "stable_charges": [0, -1], "transition_levels": [{"charges": "0/-1", "above_valence_band_eV": 0.0, "below_conduction_band_eV": 0.7, "kind": "shallow acceptor"}], "formation_energy_with_fermi_level_at_valence_band_top_eV": {"0": 0.9, "-1": 0.9}, "formation_energy_with_fermi_level_in_mid_gap_eV": 0.55, "growth_for_these_energies": {"favours_the_defect": "most", "chemical_potentials_from_elements_at_0_K_eV": {"As": -0.63, "Se": -0.81}, "in_equilibrium_with": ["solid RhBi₂ from the Materials Project", "solid RhAsSe from Alexandria"]}}, "structure": {"cell": {"a": 6.34}, "sites": [["Bi", "4a", 0.3709, 0.3709, 0.3709], ["Rh", "4a", 0.0127, 0.0127, 0.0127], ["Se", "4a", 0.6219, 0.6219, 0.6219]], "relaxed_in": "r²SCAN", "starting_structure": "a calculated one from the Materials Project"}, "ground_state": {"method": "r²SCAN", "program": "our DFT code", "energy_above_hull_meV_per_atom": 0, "magnetic_order": "none"}, "notes_on_the_results": {"notes": ["Charges from +1 to −1 were calculated, in a supercell of 48 atoms whose images lie 11.0 Å apart. There, at one k-point, VASP relaxed six defect structures with PBEsol, and then, with r²SCAN, the best at each charge that the defect held. A relaxation stops, often at its first step in the second functional, once it is predicted to gain under 4 meV more in the first or 8 meV in the second, and that gain is counted. One that runs out of steps may have up to 50 meV left. The size correction (after Kumagai and Oba) uses a static permittivity of 35.", "Aligned by the mean electrostatic potential, HSE06's valence-band top lies 0.23 eV below r²SCAN's, and its conduction-band bottom 0.03 eV above r²SCAN's, whose gap is 0.44 eV with the supercell's settings. These values leave out spin–orbit coupling, which narrows the ground state's gap by 0.11 eV. Unless it is said below, a deep level stays put while those edges move, so its depth changes by that edge's shift.", "The level (0/−1) is shallow: no deeper state of its hole was found by a search that began in PBEsol, and a hydrogen-like model with a calculated band mass of 0.34 free-electron masses binds it by under 0.01 eV.", "At a charge of −1, it has 3 Rh at 2.52 Å and 1 Bi at 2.73 Å, where Se had 3 Rh at 2.56 Å and 1 Bi at 2.76 Å."]}, "run_times": {"this_property": ["Our DFT code, HSE06 single point with band energies (12 atoms, 54 k-points, bands at 4 k-points): 3.2 min on 16 vCPUs (Intel Xeon).", "Our DFT code, HSE06 single point (12 atoms, 54 k-points): 29 s on 16 vCPUs (Intel Xeon).", "Our DFT code, r²SCAN single point with band energies (12 atoms, 5×5×5 k-mesh, bands at 4 k-points): 16 s on 4 vCPUs (Intel Xeon).", "Our DFT code, r²SCAN DFPT Γ-point phonons, permittivity and Born charges with their ground state (12 atoms, 250 k-points, 360-point k-mesh for the field's response in a reduced basis): 33 min on 16 vCPUs (Intel Xeon).", "pydefect, finite-size charge corrections, 5 runs: 2 to 3 s each on 4 vCPUs (AMD EPYC), summing to 11 s.", "Its runs, timed or not, include those on the perfect crystal, and any on an element, but not those behind its hull of competing phases."]}}